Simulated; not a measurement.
{"formula": "AgIn3P2Te2", "space_group": "P-4m2", "property": "point defect", "of": {"defect": "Sn on In's site", "site": ["In", "1d", 0, 0, 0.5]}, "method": {"name": "HSE06 supercell at one k-point, with the atoms held where r²SCAN+rVV10 left them after a search in PBEsol, and corrected for its size", "program": "VASP 6.6.1, with our DFT code for the band gap and the permittivities, and pydefect 0.10.1 for the correction", "known_error": "Twenty donors' levels were 0.13 eV from measured ones on average, but the eight deeper than 0.1 eV were 0.3 off and the worst 1.2."}, "notes": ["Charges from +1 to −1 were calculated, in a supercell of 48 atoms whose images lie 9.6 Å apart. There, at one mean-value k-point, away from Γ, VASP relaxed 13 defect structures with PBEsol, and then, with r²SCAN+rVV10, the best at each charge that the defect held. A relaxation stops, often at its first step in the second functional, once it is predicted to gain under 4 meV more in the first or 8 meV in the second, and that gain is counted. One that runs out of steps may have up to 50 meV left. The size correction (after Kumagai and Oba) uses a static permittivity of 11.1 to 11.6 by axis, from our DFT code's perturbation theory with r²SCAN. That functional gives this crystal a direct gap of only 0.35 eV, so the permittivity is a rough one, from a coarse k-mesh that avoids the points of high symmetry. Of two sites it is on the one that is lowest at a charge of +1, by 0.07 eV in PBEsol. Its other charges were started only there, and on another site its levels may differ.", "Only the nearest neighbours are listed, so longer bonds may be left out.", "The remaining notes are on the crystal's structure and ground state.", "The ground state's two gaps alone don't show whether spin–orbit coupling has inverted the bands.", "r²SCAN+rVV10 puts Cu's and Ag's filled d levels too high, so such a compound's gap is typically 0.6 to 1.1 eV too narrow, and can close.", "With spin–orbit coupling a gap in r²SCAN+rVV10 is usually too narrow, unless the bands are inverted, so it needn't be nearer the real one than the gap without."], "caution": "Some of these results are doubtful; see the notes after them.", "structure": {"cell": {"a": 4.301, "c": 12.629}, "sites": [["Ag", "1a", 0, 0, 0], ["In", "1d", 0, 0, 0.5], ["In", "2f", 0.5, 0.5, 0.2755], ["P", "2g", 0, 0.5, 0.3877], ["Te", "2g", 0, 0.5, 0.8642]], "relaxed_in": "r²SCAN+rVV10", "starting_structure": "a calculated one, made by putting other elements into a structure from the Materials Project or the Crystallography Open Database and relaxing it with the learned potential PET-OMat"}, "values": {"host_band_gap_eV": 0.72, "stable_charges": [1, 0], "further_charges_may_be_stable": true, "transition_levels": [{"charges": "+1/0", "above_valence_band_eV": null, "below_conduction_band_eV": null}]}, "ground_state": {"method": "r²SCAN+rVV10", "program": "our DFT code", "energy_above_hull_meV_per_atom": 25, "magnetic_order": "none"}, "notes_on_the_results": {"notes": ["VASP then ran HSE06 on two of the defect's structures and on the perfect cell, with the atoms held. Those are the states that were stable in r²SCAN or might become so, and the hybrid hasn't tested any other charge. The valence-band top is the perfect cell's highest level, moved by r²SCAN's step from its k-point to the true top, and the gap of 0.7 eV is HSE06's by our DFT code. These values leave out spin–orbit coupling, which narrows the ground state's gap by 0.12 eV.", "As the Fermi level rises through the gap, the defect's charge goes from +1 to 0. (+1/0) isn't settled: at a charge of 0, not every starting structure settled in the search for a distortion that traps its electron. It isn't known whether the defect can turn negative.", "Counting from the valence-band top, the study from r²SCAN+rVV10's energies, in the same gap, has (+1/0) not settled.", "At a charge of +1, it has 4 P at 2.54 Å, where In had 4 P at 2.58 Å.", "These further numbers aren't settled. By HSE06's own states, at +1 and 0, (+1/0) lies 0.33 eV inside the conduction band. The energy of so spread an electron depends on the cell. At its one k-point, the perfect crystal's lowest empty level lies 0.94 eV above the conduction-band bottom, and the electron gains up to 0.09 eV by exchange with itself."]}, "run_times": {"this_property": ["Our DFT code, r²SCAN single point, 2 runs (8 atoms): 6 s (36 k-points) and 9 s (144 k-points) on 4 vCPUs (AMD EPYC 9R45).", "Our DFT code, r²SCAN single point with band energies, 4 runs (8 atoms): from 10 s (100 k-points, bands at 3 k-points) to 29 s (100 k-points, bands at 78 k-points) on 4 vCPUs (Intel Xeon), summing to 65 s.", "Our DFT code, HSE06 single point with band energies (8 atoms, 147 k-points, bands at 4 k-points): 2.3 min on 16 vCPUs (AMD EPYC).", "Our DFT code, HSE06 single point (8 atoms, 147 k-points): 84 s on 16 vCPUs (Intel Xeon).", "Our DFT code, r²SCAN DFPT permittivity and Born charges with their ground state (8 atoms, 36 k-points): 3.2 min on 4 vCPUs (Intel Xeon 6975P-C).", "Our DFT code, r²SCAN DFPT Γ-point phonons with their ground state (8 atoms, 36 k-points): 26 min on 4 vCPUs (Intel Xeon Platinum 8375C).", "pydefect, finite-size charge corrections, 13 runs: 2 s each on 4 vCPUs, summing to 26 s.", "Its runs, timed or not, include those on the perfect crystal, and the semilocal search for the defect's structures."]}}